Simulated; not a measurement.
{"formula": "FeRh5Ir2", "space_group": "I4/mmm", "property": "magnetic moments under pressure", "method": {"name": "r²SCAN, from cells of slightly less and more volume with the shape and atoms relaxed, at 0 K", "program": "dft", "known_error": "In our tests of r²SCAN on three strongly magnetic metals, the net moment's fall with pressure was within 12% of the measured one in two of them, but three times too small in YFe₂, and in 29 crystals whose d ln m/d ln V was 1 or more, another meta-GGA found no magnetic order in half, and typically differed by a factor of two in the rest."}, "notes": ["The values leave out spin–orbit coupling.", "The remaining notes are on the crystal's structure and ground state.", "r²SCAN puts the magnetic metals Cr, Fe and Co too low in energy beside many of their compounds, so one that has been made can seem unstable, most of all where that element is among its competing phases.", "A non-collinear magnetic order, of which none was calculated, may be lower.", "r²SCAN can give a metal moments that are too large, or that the real one lacks, and can choose the wrong order."], "caution": "The crystal's structure or ground state is in some doubt; see the notes after the results.", "values": {"log_moment_slope_with_log_volume": 0.57, "hydrostatic_bulk_modulus_GPa": 278}, "structure": {"cell": {"a": 3.798, "c": 15.24}, "sites": [["Fe", "2a", 0, 0, 0], ["Rh", "2b", 0, 0, 0.5], ["Rh", "8g", 0, 0.5, 0.1253], ["Ir", "4e", 0, 0, 0.2508]], "relaxed_in": "r²SCAN", "starting_structure": "a calculated one from the Alexandria database"}, "ground_state": {"method": "r²SCAN", "program": "dft", "energy_above_hull_meV_per_atom": 30, "magnetic_order": "antiferromagnetic", "kind_of_order_is_decided_in_this_method": false}, "notes_on_the_results": {"notes": ["With 2% less and more volume (steps of 0.02 in ln V), and the shape and atoms relaxed, in the same magnetic order, the pressure changes by +5.84 and −5.27 GPa, which is a bulk modulus of 278 GPa. Each 1% of volume changes a by 0.31% and c by 0.38%.", "The integral of the spin density's size, which is 0.51 μB per atom, changes by −1.19% when squeezed and by +1.11% when stretched, so d ln m/d ln V is 0.57.", "The remaining notes are on the crystal's structure and ground state.", "The magnetic order is undecided, since the lowest states are too close to rank with confidence."]}, "run_times": {"this_property": ["r²SCAN relaxation in a fixed cell, 7 runs (16 atoms, 450 k-points, spin-polarised): from 40 s (2 steps) to 2.2 min (3 steps) on 16 vCPUs, summing to 11 min."]}}